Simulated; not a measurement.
{"formula": "SiS2", "space_group": "Ibam", "property": "point defect", "of": {"defect": "interstitial Si"}, "method": {"name": "r²SCAN+rVV10 supercell at one k-point, searched from several starting structures in PBEsol, corrected for its size, and set against HSE06's band edges", "program": "VASP 6.6.1, with our DFT code for the band edges and the permittivity, and pydefect 0.10.1 for the correction", "known_error": "This sort of defect wasn't checked systematically, but donors' levels deeper than 0.1 eV were 0.4 eV from measured ones on average, and anion vacancies' 0.6 eV; formation energies were 0.5 eV off for Schottky and Frenkel pairs, nearly all in halides, and a like calculation of neutral oxygen vacancies was 0.8 eV off."}, "notes": ["Charges from +4 to −2 were calculated, in a supercell of 48 atoms whose images lie 11.0 Å apart. There, at one mean-value k-point, away from Γ, VASP relaxed 29 defect structures with PBEsol, and then, with r²SCAN+rVV10, the best at each charge that the defect held. A relaxation stops, often at its first step in the second functional, once it is predicted to gain under 4 meV more in the first or 8 meV in the second, and that gain is counted. One that runs out of steps may have up to 50 meV left. The size correction (after Kumagai and Oba) uses a static permittivity of 3.7 to 7.7 by axis.", "Each charge's spin was chosen in PBEsol, at a k-point that splits degenerate levels, so a higher one may be the true one. Only the nearest neighbours are listed, so longer bonds may be left out.", "The remaining notes are on the crystal's structure and ground state.", "The crystal lies 7 meV per atom above another structure of this formula, one from the Materials Project in space group P2_1/c, whose strongest bonds, judged by their lengths, form layers.", "A real form can lie above another if it is made at high pressure or temperature. DFT can also misrank two forms, as r²SCAN puts rutile above anatase, and hcp Co above bcc.", "The gap in r²SCAN+rVV10 is typically 20 to 30% too narrow, by our tests."], "caution": "Some of these results are doubtful; see the notes after them.", "structure": {"cell": {"a": 5.537, "b": 9.543, "c": 5.524}, "sites": [["Si", "4a", 0, 0, 0.25], ["S", "8j", 0.211, 0.1184, 0]], "relaxed_in": "r²SCAN+rVV10", "starting_structure": "a measured one from the Crystallography Open Database"}, "values": {"stable_charges": null, "transition_levels": null, "formation_energy_with_fermi_level_at_valence_band_top_eV": null, "formation_energy_with_fermi_level_in_mid_gap_eV": null}, "ground_state": {"method": "r²SCAN+rVV10", "program": "our DFT code", "energy_above_hull_meV_per_atom": 7, "magnetic_order": "none"}, "notes_on_the_results": {"notes": ["The band edges are HSE06's, by our DFT code, 3.8 eV apart. Aligned by the mean electrostatic potential, HSE06's valence-band top lies 0.45 eV below r²SCAN+rVV10's, and its conduction-band bottom 0.29 eV above r²SCAN+rVV10's, whose gap is 3.10 eV with the supercell's settings. Unless it is said below, a deep level stays put while those edges move, so its depth changes by that edge's shift.", "The defect's levels aren't settled, since at a charge of +1, 0 and −2 the whole cell rearranged. Started from the same rearrangement, the perfect supercell gains nothing that matters in PBEsol, so the rearrangement is the defect's own, and reaches too far for this cell.", "The study goes on without counting those runs of the defect, so none of the numbers below is settled. That leaves no calculated state at a charge of −2, though one there may be stable. It may lie far lower, so any formation energy below may be far too high, and any charge beyond those that were calculated is a guess. As the Fermi level rises through the gap, the defect's charge goes from +2 to +1, then 0, then −1. (+2/+1) lies 0.97 eV above the valence-band top and 2.87 eV below the conduction-band bottom: its electron traps itself on a single Si (one with 4 S neighbours). That comes from the closed shell's own orbital, counted from the band edge, which avoids the self-interaction that spreads such a carrier. This level moves with that edge, so HSE06's shift is no part of its depth. In our tests an electron that spreads this far over its neighbours came out up to 1 eV deeper than in HSE06, where that charge often wasn't stable. (+1/0) isn't settled: it comes out 1.65 eV above the valence-band top and 2.19 eV below the conduction-band bottom, but would move towards the trapped electron's level by as much as that one is too deep. The crossing (+2/0) doesn't depend on that, and lies 1.31 eV above the valence-band top. (0/−1) lies 2.65 eV above the valence-band top and 1.19 eV below the conduction-band bottom.", "At a charge of +2, it has 6 S at 2.48 to 3.01 Å. At a charge of 0, it has 1 S at 1.95 Å and 2 Si at 2.29 Å, and one S atom has moved 1.7 Å away from it. At a charge of −1, with one unpaired electron and 69% of the atoms' spin on one S and one Si, it has 1 S at 2.01 Å and 2 Si at 2.30 Å, and one S atom has moved 1.9 Å away from it. At a charge of +1 the defect has the trapped electron. 53% of its orbital is on one Si. The Si's 4 bonds to S, of 2.48 to 2.67 Å, change by between −0.33 and +1.18 Å. The Si moves 1.35 Å relative to those neighbours. A bond forms between one S and one Si, which close from 3.01 to 2.36 Å.", "Formation energy, not settled: 3.07 eV with the Fermi level in mid-gap (0.46 eV at the valence-band top and 1.89 eV at the conduction-band bottom), under the conditions of growth that favour the defect most, with a chemical potential, counted from the element at 0 K, of 0.00 eV for Si, in equilibrium with elemental Si. Under the conditions that favour it least, it costs 2.24 eV more.", "At a charge of −1 the defect can capture a hole from the valence-band top, which frees 2.65 eV. Its luminescence isn't settled, since its levels aren't, so these numbers are only for information. The atoms then move, by 4.3 amu^½ Å in mass-weighted distance, and give 0.46 eV to phonons, so the emission peaks at 2.20 eV. Of that relaxation, 0.09 eV is the correction for the cell's size, mostly for the ions' polarisation beyond it. The motion and its forces are only those within the cell. By the forces that set off that motion, the phonons' mean energy is 41 meV, and so the Huang–Rhys factor is 11. That makes the band 0.32 eV wide at half its height in the cold, and 0.40 eV at 300 K. The two states' parabolas cross 2.7 eV up, which is the classical barrier to capture without light. Any error in HSE06's gap passes into these energies.", "At a charge of +4, +2, +1, 0 and −2 at least one starting structure didn't settle, or rearranged the whole cell, and is left out.", "These further numbers aren't settled. States at a charge of +1, 0 and −2 aren't counted, since the whole cell rearranged. If they are counted, then by r²SCAN+rVV10's own states, at +4, +3, +2, +1, 0, −1 and −2, without the trapped one, (+2/0) lies 1.04 eV above the valence-band top, (0/−1) lies 0.65 eV below the conduction-band bottom, (−1/−2) lies 0.60 eV below the conduction-band bottom and the uncounted state at a charge of +1 misses being stable by 0.15 eV. The formation energy in mid-gap is then 2.54 eV, under the conditions of growth that favour the defect most."]}, "run_times": {"this_property": ["Our DFT code, r²SCAN single point, 2 runs (6 atoms): 6 s (72 k-points) and 8 s (245 k-points) on 4 vCPUs (AMD EPYC).", "Our DFT code, r²SCAN single point with band energies, 3 runs (6 atoms): from 6 s (72 k-points, bands at 18 k-points) to 11 s (72 k-points, bands at 97 k-points) on 4 vCPUs (AMD EPYC), summing to 24 s.", "Our DFT code, HSE06 single point with band energies (6 atoms, 32 k-points, bands at 2 k-points): 6 s on 16 vCPUs (AMD EPYC).", "Our DFT code, r²SCAN DFPT Γ-point phonons, permittivity and Born charges with their ground state (6 atoms, 72 k-points, further k-points of its own for the field's response): 10 s on 16 vCPUs (AMD EPYC).", "pydefect, finite-size charge corrections, 39 runs: 1 to 4 s each on 4 vCPUs, summing to 91 s.", "Its runs, timed or not, include those on the perfect crystal, and any on an element, but not those behind its hull of competing phases."]}}